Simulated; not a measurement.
{"formula": "OsB2", "space_group": "Pmmn", "property": "the elastic constants, and the bulk, shear and Young's moduli", "method": {"name": "small strains, starting from the crystal as relaxed in LDA", "program": "our DFT code", "run_in": "LDA", "as_run": ["Our DFT code strained the relaxed crystal, in LDA."], "in_general": "The cell is strained slightly along each independent direction, its atoms are relaxed, and the elastic constants are read from the stresses, in the ground state's own method and magnetic order. The moduli are Hill's means for a dense polycrystal at 0 K. They say how a perfect crystal gives at first, and nothing of when it yields or breaks. Our DFT code, VASP or ABINIT gives the forces and stresses, and our own scripts fit the constants to them. Outside our DFT code they also relax the atoms, and they correct VASP's stress for its cutoff."}, "notes": ["Our DFT code strained the relaxed crystal, in LDA."], "structure": {"origin_choice": 2, "cell": {"a": 2.845, "b": 4.641, "c": 4.042}, "sites": [["Os", "2a", 0.25, 0.25, 0.1537], ["B", "4e", 0.25, 0.0558, 0.6379]], "relaxed_in": "LDA", "starting_structure": "a measured one from the Crystallography Open Database"}, "values": {"bulk_modulus_in_GPa": 342, "shear_modulus_in_GPa": 180, "Young's_modulus_in_GPa": 459}, "notes_on_the_results": {"notes": ["Elastic constants in GPa (atoms relaxed under strains of about 2%, x along a and y in the plane of a and b): C₁₁ = 588, C₁₂ = 195, C₁₃ = 139, C₂₂ = 611, C₂₃ = 205, C₃₃ = 832, C₄₄ = 214, C₅₅ = 76.5, C₆₆ = 206.", "A polycrystal, by Hill's mean: bulk modulus 342 GPa, shear modulus 180 GPa, Young's modulus 459 GPa, Poisson's ratio 0.28."]}, "run_times": {"this_calculation": ["Our DFT code, LDA relaxation in a fixed cell for the elastic constants, 6 runs (6 atoms, 6,120 k-points): from 26 s to 65 s (both of those: 5 steps) on 16 vCPUs (AMD EPYC), summing to 3.9 min."]}}